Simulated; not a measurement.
{"formula": "Ni5Te", "space_group": "P-62m", "property": "altermagnetism and spin splitting", "method": {"name": "r²SCAN", "program": "dft", "known_error": "Its classing of a given order agreed with a second analysis for all 137 antiferromagnets in our tests, so it is as sure as the calculated order and structure."}, "notes": ["The values leave out spin–orbit coupling."], "caution": "The crystal's structure or ground state is in some doubt; see the notes after the results.", "structure": {"cell": {"a": 4.435, "c": 4.198}, "sites": [["Ni", "2c", "1/3", "2/3", 0], ["Ni", "3g", 0.3464, 0, 0.5], ["Te", "1a", 0, 0, 0]], "relaxed_in": "r²SCAN", "starting_structure": "a calculated one from the Alexandria database"}, "values": {"is_altermagnet": false, "largest_spin_moment_within_a_sphere_μB": 0.42}, "ground_state": {"method": "r²SCAN", "program": "dft", "energy_above_hull_meV_per_atom": 152, "magnetic_order": "antiferromagnetic", "kind_of_order_is_decided_in_this_method": false}, "notes_on_the_results": {"notes": ["In the calculated order, spins are parallel out to 2.66 Å, and opposed in all of the Ni2–Ni2 pairs at 4.20 Å and in none at 4.43 Å. An element's sites are numbered as they come in the structure. The real crystal's pattern can be another.", "It isn't an altermagnet, since a translation takes one spin's atoms to the other's, which makes the two spins' bands the same at every k-point. None of the orders that were searched is one.", "The remaining notes are on the crystal's structure and ground state.", "The magnetic order is undecided, since the lowest states are too close to rank with confidence. DFT often gives a metal weak moments that the real one lacks, so this one's may not be real."]}}